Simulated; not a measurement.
{"formula": "ZnGeN2", "space_group": "Pna2_1", "property": "barrier to an ion's migration", "of": {"ion": "Zn", "charge": 2, "mechanism": "vacancy", "path": "the easiest that leads in all three directions"}, "method": {"name": "r²SCAN in a supercell, on paths from nudged elastic bands in the learned potential PET-MAD", "program": "The DFT code, with UPET 0.3.1 and ASE 3.30 for the paths", "known_error": "For doubly charged ions in crystals without moments we have compared only four barriers with measurements, which plain r²SCAN missed by 0.1 to 0.3 eV, three of them too low."}, "notes": ["The barrier is the least energy, above the lowest form of one isolated vacancy, at which the hops that were found join into one network in three directions. The energy to make the vacancy, its binding to other defects, and zero-point motion are left out.", "The supercell has 64 atoms and repeats every 9.9 Å, with the crystal's lattice held. The vacancy is made by removing Zn²⁺, against a uniform background charge, so no polaron goes with it.", "The potential's own values, the neighbours at the saddle and the size corrections come from structures that the learned potential PET-MAD relaxed and DFT didn't. The potential was trained on r²SCAN, and has no notion of charge.", "Each energy has its own size correction, for the strain between the defect and its periodic copies, which the potential finds in a cell of 256 atoms. By a sum over point charges, the charge's interaction with its copies makes the barrier too high by about 0.8 eV divided by the static permittivity, which wasn't calculated.", "The limiting hop is that of DFT's path, and needn't be the one that sets the potential's own barrier.", "Fixed settings of the search for hops, unless a run says otherwise: BFGS relaxes the defect's forms to 0.015 eV/Å or for 150 steps, whichever comes first. A band starts with 5 to 9 images between its ends, and has springs of 1 eV/Å² and the improved tangent. FIRE moves it to 0.3 eV/Å or for 25 steps, and then, with its top image climbing and looser limits for the others, to 0.04 eV/Å or for 80 steps. A band that passes a resting place is split there. A top image that hasn't settled is then moved on its own, by BFGS. A hop is given up if its ends relax to other places, if over 0.12 eV/Å is left on its top image, or if an atom jumps over 2.2 Å between images. In a larger cell BFGS relaxes each form and saddle to 0.01 eV/Å or for 110 steps, with a saddle kept from moving along its band. Any band still running 120 minutes into the search is stopped, and so is any relaxation at 180 minutes.", "Fixed settings of DFT's correction of a hop: it takes up to 10 quasi-Newton steps, which start from the potential's force constants and move no atom over 0.2 Å. They end once the next is predicted to change the energy by under 0.02 eV, or 0.06 after the last that is allowed, and that change is added. A saddle whose first forces reach 0.15 eV/Å (rms) is also tested by a step off it, if any step is left.", "The remaining notes are on the crystal's structure and ground state.", "The gap in r²SCAN is typically 20 to 30% too narrow, by our tests."], "caution": "Some of these results are doubtful; see the notes after them.", "values": {"barrier_in_all_three_directions_eV": 1.35, "hops_calculated_in_DFT": [{"between": "two Zn sites", "length_Å": 3.16, "direction": "along ⟨210⟩", "saddle_above_the_lowest_form_eV": 1.25}, {"between": "two Zn sites", "length_Å": 3.18, "saddle_above_the_lowest_form_eV": 1.35}], "neighbours_of_the_moving_ion": {"at_the_limiting_saddle": "2 N at 1.79 to 1.90 Å, 1 more N at 2.51 Å and 4 Ge at 2.65 to 3.07 Å", "nearest_other_atom_there": "N at 2.70 Å", "nearest_N_there_had_they_not_moved": "1.56 to 1.81 Å", "nearest_N_when_it_is_on_its_lattice_site": "4 at 2.04 Å"}, "size_correction_in_the_barrier_eV": -0.07, "by_the_learned_potential_alone": {"barrier_in_all_three_directions_eV": 1.3, "energies_along_the_limiting_hop_without_size_correction_eV": [0.0, 0.42, 1.04, 1.32, 0.89, 0.37, 0.0], "limiting_hop_bows_by_Å": 0.3}}, "structure": {"cell": {"a": 5.447, "b": 6.425, "c": 5.187}, "sites": [["Zn", "4a", 0.0837, 0.1245, 0], ["Ge", "4a", 0.0766, 0.6254, 0.0009], ["N", "4a", 0.0661, 0.61, 0.3596], ["N", "4a", 0.0979, 0.1403, 0.393]], "relaxed_in": "r²SCAN", "starting_structure": "a measured one from the Crystallography Open Database"}, "ground_state": {"method": "r²SCAN", "program": "dft", "energy_above_hull_meV_per_atom": 0, "magnetic_order": "none"}, "notes_on_the_results": {"notes": ["For the lowest vacancy, the limiting saddle and the other saddle, DFT's energy is that of a structure which the potential relaxed and DFT didn't, since DFT's forces on it were already small.", "On the potential's vacancy and saddle, r²SCAN found forces of 0.06 eV/Å (rms), so small that the energy to be gained by relaxing was only estimated.", "The easiest path, which crosses the crystal along a, takes 1.25 eV, by a calculation that rests partly on structures which only the potential relaxed.", "In the supercell the potential has 1.32 eV for the saddle that limits its own easiest path, and on the same structures, with no atom moved, a second potential, PET-OMat, has 1.47 eV.", "The search follows a limited number of forms and hops, and can miss a lower path. Of 4 candidate hops, 2 were followed to a saddle."]}, "run_times": {"this_property": ["The learned potential PET-MAD, relaxations and nudged elastic bands for a vacancy's hops (63 atoms, at least 2 paths, minima and saddles relaxed again with 255 atoms): 2.8 min on 16 vCPUs (AMD EPYC).", "The learned potential PET-MAD, finite-difference Hessian to precondition DFT's steps, 3 runs (63 atoms): 40 to 51 s each on 4 vCPUs (Intel Xeon), summing to 2.4 min.", "r²SCAN single point, 3 runs (63 atoms, 1 k-point, charged cell): 36 to 38 s each on 4 vCPUs (AMD EPYC), summing to 1.8 min.", "Together these used 62 vCPU-minutes."]}}